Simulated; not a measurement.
{"formula": "FrAgMgS2", "space_group": "Cmme", "property": "electric field gradients and quadrupole couplings", "method": {"name": "r²SCAN+rVV10", "program": "dft", "known_error": "In our tests on 74 crystals, 83 quadrupole couplings of various elements lay typically 10% from the measured ones, and within 25% four times in five, though small ones can be far off."}, "notes": ["The gradients are for atoms at rest. Vzz is the tensor's principal value of largest size. A coupling is the size of eQVzz/h, for the isotope's tabulated quadrupole moment Q (Stone, IAEA, INDC(NDS)-0833, 2021).", "We haven't compared a gradient at Fr with measurement, so the known error doesn't cover it.", "The values leave out spin–orbit coupling.", "The remaining notes are on the crystal's structure and ground state.", "Nearly all the compounds of Fr from which the hull is built are copies of like elements' compounds, so a missing competing phase is likelier than usual.", "r²SCAN+rVV10 puts Cu's and Ag's filled d levels too high, so such a compound's gap is typically 0.6 to 1.1 eV too narrow, and can close."], "structure": {"cell": {"a": 6.197, "b": 14.22, "c": 6.232}, "sites": [["Fr", "4g", 0, 0.25, 0.2273], ["Ag", "4c", 0, 0, 0], ["Mg", "4b", 0.25, 0, 0.5], ["S", "8m", 0, 0.1023, 0.6997]], "relaxed_in": "r²SCAN+rVV10", "starting_structure": "a guess, made by putting other elements into another crystal's structure, with its cell estimated from like compounds, by learned potentials and a fit to DFT's volumes"}, "values": {"sites": {"Fr": {"Vzz_1e21_V_per_m2": -0.83, "asymmetry": 0.66}, "Ag": {"Vzz_1e21_V_per_m2": -22.9, "asymmetry": 0.34}, "Mg": {"Vzz_1e21_V_per_m2": 0.92, "asymmetry": 0.45, "Vzz_axis": "along c", "isotope": "25Mg", "quadrupole_coupling_size_MHz": 4.41, "highest_NQR_line_MHz": 1.28}, "S": {"Vzz_1e21_V_per_m2": 5.16, "asymmetry": 0.23, "isotope": "33S", "quadrupole_coupling_size_MHz": 8.65, "highest_NQR_line_MHz": 4.36}}}, "ground_state": {"method": "r²SCAN+rVV10", "program": "dft", "energy_above_hull_meV_per_atom": 0, "magnetic_order": "none"}, "run_times": {"this_property": ["r²SCAN+rVV10 single point with electric field gradients (10 atoms, 144 k-points): 15 s on 4 vCPUs (AMD EPYC)."]}}